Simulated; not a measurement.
{"formula": "NaCoF3", "space_group": "Pnma", "property": "effective masses", "method": {"name": "r²SCAN+U without spin–orbit coupling or phonons, as the bare bands' conductivity masses, averaged over each edge's carriers at 300 K", "program": "The DFT code and BoltzTraP2 26.3.1"}, "notes": ["A carrier's mass is the harmonic mean over directions.", "The distance to the next band is the least at one k-point, among the states within 0.1 eV of the edge.", "The moments are held in their order, which a real crystal may have lost at 300 K. Another order, even of nearly the same energy, can halve or double a heavy mass.", "Values are capped at 50 mₑ. A heavier mass is only rough, and the interpolation's noise can make it far too light.", "These masses can depend strongly on the U, and with the same U two codes differed by a quarter in one of our tests. Real carriers in such a crystal may hop as small polarons, which are left out.", "Coordinates of k are in the reciprocal axes of the conventional cell.", "The remaining notes are on the crystal's structure and ground state.", "In our tests on five chlorides and bromides, the gap in r²SCAN with a U was up to 1.5 eV too narrow. We have tested no fluoride, whose gap may be several eV too narrow.", "r²SCAN+U can choose the wrong magnetic order, or give one to a crystal that really has none."], "caution": "Some of these results are doubtful; see the notes after them.", "structure": {"cell": {"a": 5.612, "b": 7.722, "c": 5.406}, "sites": [["Na", "4c", 0.0615, 0.25, 0.4858], ["Co", "4a", 0, 0, 0], ["F", "4c", 0.4549, 0.25, 0.6135], ["F", "8d", 0.1971, 0.5568, 0.6931]], "relaxed_in": "r²SCAN+U (U = 2.3 eV on Co)", "starting_structure": "a measured one from the Crystallography Open Database"}, "values": {"electron_mass_mₑ": "over 50", "electron_masses_by_direction_mₑ": {"along a": "over 50", "along b": "over 50", "along c": "over 50"}, "electron_density_of_states_mass_mₑ": 47, "effective_density_of_conduction_states_at_300_K_per_cm3": 8.2e+21, "conduction_bottom_at": "zone-boundary point k = (0, 0.5, 0.5)", "distance_to_the_next_conduction_band_of_its_spin_eV": 0.0, "hole_mass_mₑ": 5.6, "hole_masses_by_direction_mₑ": {"along c": 4.0, "along a": 4.0, "along b": 30}, "hole_density_of_states_mass_mₑ": 6.5, "effective_density_of_valence_states_at_300_K_per_cm3": 4.1e+20, "valence_top_at": "Γ", "distance_to_the_next_valence_band_of_its_spin_eV": 0.0}, "ground_state": {"method": "r²SCAN+U", "program": "dft", "energy_above_hull_meV_per_atom": 0, "magnetic_order": "antiferromagnetic"}, "notes_on_the_results": {"notes": ["The conduction band comes within 0.02 eV of its bottom at Γ too.", "Electrons, whose edge lies at the zone-boundary point k = (0, 0.5, 0.5): 180 mₑ along a, 230 along b and 310 along c, with a harmonic mean of 230. Their band comes within 0.02 eV of that edge at Γ, where the gap counts as direct. Their density-of-states mass, with all bands and valleys, is 47.3 mₑ. At the edge's own wavevector, the next band of its spin lies 0.01 eV higher. Among the states within 0.1 eV of the edge, that vertical distance falls to zero.", "HSE06 puts a band edge in another valley, so the masses may differ from these.", "A check of the slopes at some points suggests that the interpolation makes the electrons about 11% too heavy."], "on_the_method": {"known_error": "We have no test on magnets or on bands as narrow as its electrons' and holes', whose masses depend strongly on the functional and the U, and whose real carriers often hop as small polarons."}}, "run_times": {"this_property": ["r²SCAN+U single point with band energies, 5 runs (20 atoms, 180 k-points, spin-polarised): from 18 s (bands at 1 k-point) to 55 s (bands at 320 k-points) on 16 vCPUs (AMD EPYC), summing to 3.0 min.", "BoltzTraP2, band interpolation and Boltzmann transport (20 atoms, 12 bands, 244 irreducible k-points): 7 s on 4 vCPUs (AMD EPYC).", "Together these used 49 vCPU-minutes."]}}